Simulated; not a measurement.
{"formula": "IrSn", "space_group": "P6_3/mmc", "property": "barrier to an atom's migration", "of": {"atom": "Ir", "mechanism": "vacancy", "path": "the easiest"}, "method": {"name": "r²SCAN in a supercell, on paths from nudged elastic bands in the learned potential PET-MAD", "program": "The DFT code, with UPET 0.3.1 and ASE 3.30 for the paths"}, "notes": ["The barrier is the least energy, above the lowest form of one isolated vacancy, at which the hops that were found join into an endless path. The energy to make the vacancy, its binding to other defects, and zero-point motion are left out.", "The supercell has 48 atoms and repeats every 9.8 Å, with the crystal's lattice held. The vacancy is neutral, since the crystal is a metal.", "The potential's own values and the size corrections come from structures that the learned potential PET-MAD relaxed and DFT didn't. The potential was trained on r²SCAN.", "Each energy has its own size correction, for the strain between the defect and its periodic copies, which the potential finds in a cell of 288 atoms.", "The search follows a limited number of forms and hops, and can miss a lower path.", "Fixed settings of the search for hops, unless a run says otherwise: BFGS relaxes the defect's forms to 0.015 eV/Å or for 150 steps, whichever comes first. A band starts with 5 to 9 images between its ends, and has springs of 1 eV/Å² and the improved tangent. FIRE moves it to 0.3 eV/Å or for 25 steps, and then, with its top image climbing and looser limits for the others, to 0.04 eV/Å or for 80 steps. A band that passes a resting place is split there. A top image that hasn't settled is then moved on its own, by BFGS. A hop is given up if its ends relax to other places, if over 0.12 eV/Å is left on its top image, or if an atom jumps over 2.2 Å between images. In a larger cell BFGS relaxes each form and saddle to 0.01 eV/Å or for 110 steps, with a saddle kept from moving along its band. Any band still running 120 minutes into the search is stopped, and so is any relaxation at 180 minutes.", "Fixed settings of DFT's correction of a hop: it takes up to 10 quasi-Newton steps, which start from the potential's force constants and move no atom over 0.2 Å. They end once the next is predicted to change the energy by under 0.02 eV, or 0.06 after the last that is allowed, and that change is added. A saddle whose first forces reach 0.15 eV/Å (rms) is also tested by a step off it.", "The values leave out spin–orbit coupling."], "caution": "Some of these results are doubtful; see the notes after them.", "values": {"barrier_eV": 2.28, "path_crosses_the_crystal": "along c", "hops_calculated_in_DFT": [{"between": "two Ir sites", "length_Å": 2.82, "direction": "along c", "saddle_above_the_lowest_form_eV": 2.28}], "neighbours_of_the_moving_atom": {"at_the_limiting_saddle": "3 Sn at 2.56 Å", "nearest_other_atom_there": "Sn at 3.46 Å", "nearest_Sn_there_had_they_not_moved": "2.30 Å", "nearest_Sn_when_it_is_on_its_lattice_site": "6 at 2.70 Å"}, "size_correction_in_the_barrier_eV": 0.0, "by_the_learned_potential_alone": {"barrier_eV": 2.39, "energies_along_the_limiting_hop_without_size_correction_eV": [0.0, 0.45, 1.61, 2.39, 1.63, 0.44, 0.01], "limiting_hop_bows_by_Å": 0.0}}, "structure": {"cell": {"a": 3.989, "c": 5.634}, "sites": [["Ir", "2a", 0, 0, 0], ["Sn", "2c", "1/3", "2/3", 0.25]], "relaxed_in": "r²SCAN", "starting_structure": "a measured one from the Crystallography Open Database"}, "ground_state": {"method": "r²SCAN", "program": "dft", "energy_above_hull_meV_per_atom": 0, "magnetic_order": "none"}, "notes_on_the_results": {"notes": ["For the vacancy, DFT's energy is that of a structure which the potential relaxed and DFT didn't, since DFT's forces on it were already small. Only hops between Ir's own sites were tried, though in an alloy a path through another element's may be lower.", "On the potential's vacancy and saddle, r²SCAN found forces of 0.09 eV/Å (rms). Relaxing the saddle in r²SCAN moved atoms by up to 0.10 Å. That took 1 step for the saddle.", "No barrier is given for all three directions, since the lowest path that was found between Ir's own sites needs a hop of 4.88 Å, while Sn's lie 2.70 Å from them, so that a cycle of jumps through those, which isn't tried, may be lower.", "In the supercell the potential has 2.39 eV for the saddle that limits its own easiest path, and on the same structures, with no atom moved, a second potential, PET-OMat, has 2.21 eV."]}, "run_times": {"this_property": ["The learned potential PET-MAD, relaxations and nudged elastic bands for a vacancy's hops (47 atoms, at least 3 paths, minima and saddles relaxed again with 287 atoms): 4.8 min on 16 vCPUs (AMD EPYC).", "The learned potential PET-MAD, finite-difference Hessian to precondition DFT's steps, 2 runs (47 atoms): 46 s each on 4 vCPUs (AMD EPYC).", "r²SCAN single point, 3 runs (47 atoms, 54 k-points): 2.9 to 4.0 min each on 16 vCPUs (Intel Xeon), summing to 10 min.", "Together these used 4.0 vCPU-hours."]}}